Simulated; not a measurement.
{"property": "migration barrier of a dopant or an impurity", "host": "Cu", "host_structure": "fcc", "guest": "He", "defect": "interstitial He", "definition": "The highest point of the lowest path that was found on which the guest can travel without end in at least one direction, counted from the defect's lowest form (a form is a relaxed local minimum). As for diffusion in equilibrium, the path needn't pass through that form, though a guest that starts there has to get out of it first. The guest may take a host atom's site while that atom stays beside it (within 3.3 Å for the lowest form, unless the path has a lower one, and about 4.7 Å on the way). It leaves out the energy to form the defect, and any trapping at others.", "method": "Plane-wave PAW DFT in our DFT code, on the host's r²SCAN lattice, with the supercell fixed and all atoms free. Forms were relaxed from many starts and joined by climbing-image elastic bands, in r²SCAN at 420 eV, in 108 sites with 2×2×2 k-points. In all it took 15 relaxations and 13 bands in r²SCAN. r²SCAN's barrier is from single points on the deciding structures, at 520 eV with 4×4×4 k-points. It has no spin polarisation. There is no zero-point, thermal, spin–orbit or added dispersion term.", "known_errors": "r²SCAN missed 13 measured barriers of H, C, N and O in elemental metals by 0.18 eV on average (at worst 0.60 too high). No compound was checked. The search can miss a lower form or path. A second one, with other random starts and twice the effort, moved 3 of 97 barriers by over 0.1 eV. VASP, on the same structures, came within 0.02 eV of 18 r²SCAN barriers of closed-shell defects in hosts with a gap, on average, and 0.11 at worst.", "migration_barrier_eV": {"r2SCAN": 0.09}, "r2SCAN_barrier_is_for_travel": "in all three dimensions", "directions": {"about": "These are r²SCAN's as relaxed, and those by extent count from form A. Directions and planes are in the conventional cell, and stand for their equivalents, which together may span more dimensions than one path does. All but the lowest had a lighter search, and so are upper bounds.", "r2SCAN_barriers_by_extent_of_travel_eV": {"in all three dimensions": 0.07}}, "path": {"about": "Structures and energies here are r²SCAN's as relaxed, before the final single points, and energies count from form A. A letter stands for all of a form's copies by symmetry, and a hop may be taken either way. Up to five of the lowest forms are listed, with those on the path. Other atoms than those named may lie well off their sites.", "forms": {"A": {"r2SCAN_energy_eV": 0.0, "is": "He between the sites. Nearest to the guest are 4 Cu at 1.85 Å."}, "B": {"r2SCAN_energy_eV": 0.0, "is": "He between the sites. Nearest to the guest are 6 Cu at 1.99 to 2.00 Å."}}, "hops": [{"hop": 1, "between": ["B", "A"], "largest_moves": "He by 1.5 Å", "r2SCAN_energies_along_it_eV": [0.0, 0.05, 0.07, 0.04, 0.0], "is_the_highest": true}], "a_sequence_of_hops_that_repeats": [1, 1], "at_the_highest_saddle": "Nearest to the guest are 3 Cu at 1.80 Å."}, "r2SCAN_as_relaxed_by_sites_in_the_supercell_eV": {"108": 0.07}, "structures": {"about": "The cells are the host's r²SCAN ones. The atoms are those within 4.5 Å of the guest, in Å from it, as r²SCAN relaxed them. The saddle needn't lie beside the lowest form.", "space_group": "Fm-3m (225)", "conventional_cell_ang": [[3.577, 0.0, 0.0], [0.0, 3.577, 0.0], [0.0, 0.0, 3.577]], "supercell_ang": [[0.0, 0.0, 10.73], [10.73, 0.0, 0.0], [0.0, 10.73, 0.0]], "lowest_form": ["He 0.00 0.00 0.00", "Cu 1.07 -1.07 1.07", "Cu -1.07 1.07 1.07", "Cu -1.07 -1.07 -1.07", "Cu 1.07 1.07 -1.07", "Cu -0.89 -2.69 0.89", "Cu -0.89 -0.89 2.69", "Cu -2.69 -0.89 0.89", "Cu 0.90 0.90 2.69", "Cu 0.90 -2.69 -0.90", "Cu -2.69 0.90 -0.90", "Cu 0.90 2.69 0.89", "Cu 2.69 0.90 0.89", "Cu 2.69 -0.89 -0.90", "Cu -0.89 2.69 -0.90", "Cu -0.89 0.90 -2.69", "Cu 0.90 -0.89 -2.69", "Cu 0.89 -2.74 2.74", "Cu -2.74 -2.74 -0.90", "Cu 2.74 -2.74 0.89", "Cu -2.74 0.90 2.74", "Cu 2.74 -0.89 2.74", "Cu -2.74 2.74 0.89", "Cu -0.89 2.74 2.74", "Cu -2.74 -0.89 -2.74", "Cu -0.89 -2.74 -2.74", "Cu 2.74 2.74 -0.90", "Cu 0.89 2.74 -2.74", "Cu 2.74 0.90 -2.74"], "highest_saddle": ["He 0.00 0.00 0.00", "Cu -0.60 -0.61 1.58", "Cu -0.60 1.58 -0.61", "Cu 1.58 -0.60 -0.61", "Cu 1.35 1.35 1.35", "Cu -2.33 -0.50 -0.50", "Cu -0.50 -2.34 -0.50", "Cu -0.50 -0.50 -2.34", "Cu -2.27 1.30 1.30", "Cu 1.30 -2.28 1.30", "Cu 1.30 1.30 -2.28", "Cu -0.49 1.32 3.10", "Cu 1.32 -0.49 3.10", "Cu -0.49 3.10 1.32", "Cu 3.11 -0.49 1.32", "Cu 1.32 3.10 -0.49", "Cu 3.11 1.32 -0.49", "Cu -2.30 -2.31 1.30", "Cu -2.30 1.30 -2.31", "Cu 1.30 -2.30 -2.31", "Cu -2.27 -2.28 -2.28", "Cu -2.35 -0.49 3.15", "Cu -0.49 -2.35 3.15", "Cu -2.35 3.15 -0.49", "Cu 3.15 -2.35 -0.49", "Cu -0.49 3.15 -2.35", "Cu 3.16 -0.49 -2.35", "Cu -4.07 -0.49 1.31", "Cu -4.07 1.31 -0.49", "Cu -0.49 -4.07 1.31", "Cu 1.31 -4.07 -0.49", "Cu -0.49 1.31 -4.07", "Cu 1.31 -0.49 -4.07"]}, "warnings_in_any_run_including_those_set_aside": {"cutoff_below_recommended": "The cutoff of 520 eV is below the recommended 700 eV."}, "run_times": ["a stretch of the search, which is many r²SCAN relaxations and elastic bands, in our DFT code, 3 runs (109 atoms): 4,034 to 6,404 s each on 16 vCPUs (AMD EPYC).", "r²SCAN single point, at the higher cutoff and on the finer mesh, in our DFT code, 2 runs (109 atoms): 354 to 356 s each on 16 vCPUs (AMD EPYC)."]}